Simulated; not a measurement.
{"formula": "Sn6SiO8", "space_group": "F-43m", "property": "elastic stiffness", "method": {"name": "r²SCAN, from the stresses under strains of about 1% with the atoms relaxed, at 0 K", "program": "dft", "known_error": "In our tests of r²SCAN on semiconductors and insulators without moments, the bulk modulus was typically 6% from the measured one (167 crystals), and the shear modulus 4%, mostly too high (57)."}, "notes": ["The constants are the independent ones, in Voigt's notation.", "The first three moduli are a polycrystal's, as Hill's means of Reuss's and Voigt's bounds, and they give the sound speeds and the Debye temperature. The hydrostatic bulk modulus is a single crystal's, in the limit of zero pressure. The minimum conductivity is Cahill's estimate of what vibrations alone would carry in the same solid fully disordered, at high temperature, and isn't the crystal's.", "An elastically stable crystal can still have unstable vibrations.", "The values leave out spin–orbit coupling.", "The remaining notes are on the crystal's structure and ground state.", "The gap in r²SCAN is typically 20 to 30% too narrow, by our tests."], "caution": "The crystal's structure or ground state is in some doubt; see the notes after the results.", "values": {"bulk_modulus_GPa": 42.4, "shear_modulus_GPa": 21.8, "young_modulus_GPa": 55.9, "poisson_ratio": 0.28, "elastically_stable": true, "elastic_constants_GPa": {"C11": 61.6, "C12": 32.8, "C44": 28.9}, "density_g_per_cm3": 5.19, "hydrostatic_bulk_modulus_GPa": 42.4, "bulk_modulus_bounds_GPa": [42.4, 42.4], "shear_modulus_bounds_GPa": [20.6, 23.1], "universal_anisotropy_index": 0.62, "bulk_over_shear_modulus": 1.94, "young_moduli_along_x_y_z_GPa": [38.8, 38.8, 38.8], "linear_compressibilities_along_x_y_z_per_TPa": [7.86, 7.86, 7.86], "longitudinal_sound_speed_km_per_s": 3.71, "transverse_sound_speed_km_per_s": 2.05, "mean_sound_speed_km_per_s": 2.29, "debye_temperature_K": 257, "minimum_lattice_thermal_conductivity_W_per_m_K": 0.62}, "structure": {"cell": {"a": 10.359}, "sites": [["Sn", "24f", 0.241, 0, 0], ["Si", "4c", 0.25, 0.25, 0.25], ["O", "16e", 0.158, 0.158, 0.158], ["O", "16e", 0.8965, 0.8965, 0.8965]], "relaxed_in": "r²SCAN", "starting_structure": "a calculated one from the Open Quantum Materials Database"}, "ground_state": {"method": "r²SCAN", "program": "dft", "energy_above_hull_meV_per_atom": 54, "magnetic_order": "none"}, "notes_on_the_results": {"notes": ["The remaining notes are on the crystal's structure and ground state.", "Another structure of this formula, a measured one (COD 9010609) in space group P6_3mc, lies 9 meV per atom below the crystal."]}, "run_times": {"this_property": ["r²SCAN relaxation in a fixed cell for the elastic constants, 2 runs (15 atoms, 4×4×4 k-mesh): 20 s (6 steps) and 24 s (7 steps) on 16 vCPUs (AMD EPYC).", "r²SCAN relaxation in a fixed cell for the elastic constants (15 atoms, 4×4×4 k-mesh, 4 steps): 39 s on 4 vCPUs (Intel Xeon).", "Together these used 14 vCPU-minutes."]}}